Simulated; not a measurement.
{"formula": "CaNi(SO4)2", "space_group": "C2/m", "property": "shifts of the vibrations at Γ with pressure", "method": {"name": "harmonic modes at Γ, from force constants by displacements in r²SCAN+U, in cells with 2% less and more volume, with the shape and atoms relaxed, in the same magnetic order", "program": "The DFT code, with our own scripts for the modes and their slopes", "known_error": "We haven't tested a magnet's slopes against measurement, but in 14 insulators without moments, half of 62 measured slopes, all under 10 cm⁻¹ per GPa, were met within 0.4."}, "notes": ["A Grüneisen parameter is −d ln ν/d ln V, and a slope is that times the frequency over the bulk modulus, both at zero pressure and 0 K.", "A line whose frequency is imaginary or zero is given no shift.", "In our tests, two codes' Grüneisen parameters differed by up to 0.15 for lines above 170 cm⁻¹, and mostly by up to 0.4 for those from 90 to 150, and none under 90 was compared. For a line near 90 cm⁻¹ that pressure softens fast, they were −5.9 and −4.4.", "Polar modes are taken at their transverse frequencies.", "The magnetic order lowers the symmetry, and so splits some lines. Their means are given.", "The cell's angles change too, so the axes' changes needn't add up to the volume's.", "A negative frequency is an imaginary one.", "Wavevectors q are in the reciprocal axes of the conventional cell.", "The remaining notes are on the crystal's structure and ground state.", "In our tests on oxides of divalent Mn or Ni, the gap in r²SCAN with a U was mostly too narrow, by up to 1.8 eV.", "r²SCAN+U can choose the wrong magnetic order, or give one to a crystal that really has none."], "caution": "Some of these results are doubtful; see the notes after them.", "structure": {"cell": {"a": 7.978, "b": 5.217, "c": 6.996, "beta": 92.4}, "sites": [["Ca", "2a", 0, 0, 0], ["Ni", "2c", 0, 0, 0.5], ["S", "4i", 0.3636, 0, 0.7251], ["O", "4i", 0.248, 0, 0.5589], ["O", "4i", 0.2827, 0, 0.91], ["O", "8j", 0.0272, 0.2667, 0.2799]], "relaxed_in": "r²SCAN+U (U = 2.4 eV on Ni)", "starting_structure": "a calculated one from the Alexandria database"}, "values": {"highest_mode_slope_cm-1_per_GPa": 4.3, "highest_mode_gruneisen_parameter": 0.22, "least_gruneisen_parameter_of_modes_from_50_cm-1": 0.11, "modes": [{"frequency_cm-1": -26, "symmetry": "Au", "allowed_in": "infrared", "gruneisen_parameter": null, "slope_cm-1_per_GPa": null, "kinetic_energy_and_motion": "O 64%, Ca 34%; turns SO₄ groups"}, {"frequency_cm-1": 138, "symmetry": "Bg", "allowed_in": "Raman", "gruneisen_parameter": 0.5, "slope_cm-1_per_GPa": 1.1, "kinetic_energy_and_motion": "O 100%; turns SO₄ groups"}, {"frequency_cm-1": 141, "symmetry": "Ag", "allowed_in": "Raman", "gruneisen_parameter": 1.6, "slope_cm-1_per_GPa": 3.5, "kinetic_energy_and_motion": "O 77%, S 23%; shifts SO₄ groups"}, {"frequency_cm-1": 146, "symmetry": "Bu", "allowed_in": "infrared", "gruneisen_parameter": 0.7, "slope_cm-1_per_GPa": 1.7, "kinetic_energy_and_motion": "O 39%, Ca 37%, Ni 23%"}, {"frequency_cm-1": 148, "symmetry": "Au", "allowed_in": "infrared", "gruneisen_parameter": 0.7, "slope_cm-1_per_GPa": 1.6, "kinetic_energy_and_motion": "O 47%, Ni 31%, Ca 22%"}, {"frequency_cm-1": 171, "symmetry": "Ag", "allowed_in": "Raman", "gruneisen_parameter": 1.36, "slope_cm-1_per_GPa": 3.6, "kinetic_energy_and_motion": "O 67%, S 33%; shifts SO₄ groups"}, {"frequency_cm-1": 184, "symmetry": "Bu", "allowed_in": "infrared", "gruneisen_parameter": 1.18, "slope_cm-1_per_GPa": 3.4, "kinetic_energy_and_motion": "Ca 53%, O 31%"}, {"frequency_cm-1": 190, "symmetry": "Bg", "allowed_in": "Raman", "gruneisen_parameter": 1.58, "slope_cm-1_per_GPa": 4.7, "kinetic_energy_and_motion": "O 72%, S 28%; shifts SO₄ groups"}, {"frequency_cm-1": 217, "symmetry": "Au", "allowed_in": "infrared", "gruneisen_parameter": 1.93, "slope_cm-1_per_GPa": 6.5, "kinetic_energy_and_motion": "O 77%, Ca 16%; turns SO₄ groups"}, {"frequency_cm-1": 232, "symmetry": "Au", "allowed_in": "infrared", "gruneisen_parameter": 2.17, "slope_cm-1_per_GPa": 7.8, "kinetic_energy_and_motion": "O 44%, Ni 40%"}, {"frequency_cm-1": 248, "symmetry": "Bu", "allowed_in": "infrared", "gruneisen_parameter": 1.16, "slope_cm-1_per_GPa": 4.5, "kinetic_energy_and_motion": "Ni 65%, O 21%"}, {"frequency_cm-1": 264, "symmetry": "Bg", "allowed_in": "Raman", "gruneisen_parameter": 1.69, "slope_cm-1_per_GPa": 6.9, "kinetic_energy_and_motion": "O 98%; turns SO₄ groups"}, {"frequency_cm-1": 285, "symmetry": "Bu", "allowed_in": "infrared", "gruneisen_parameter": 1.68, "slope_cm-1_per_GPa": 7.5, "kinetic_energy_and_motion": "Ca 74%"}, {"frequency_cm-1": 306, "symmetry": "Ag", "allowed_in": "Raman", "gruneisen_parameter": 1.42, "slope_cm-1_per_GPa": 6.8, "kinetic_energy_and_motion": "O 85%, S 15%; turns SO₄ groups"}, {"frequency_cm-1": 334, "symmetry": "Bu", "allowed_in": "infrared", "gruneisen_parameter": 1.37, "slope_cm-1_per_GPa": 7.2, "kinetic_energy_and_motion": "O 48%, Ni 47%; stretches Ni–O"}, {"frequency_cm-1": 442, "symmetry": "Ag", "allowed_in": "Raman", "gruneisen_parameter": 0.16, "slope_cm-1_per_GPa": 1.1, "kinetic_energy_and_motion": "O 100%; bends SO₄ groups"}, {"frequency_cm-1": 456, "symmetry": "Bu", "allowed_in": "infrared", "gruneisen_parameter": 0.44, "slope_cm-1_per_GPa": 3.2, "kinetic_energy_and_motion": "O 97%; bends SO₄ groups"}, {"frequency_cm-1": 488, "symmetry": "Au", "allowed_in": "infrared", "gruneisen_parameter": 0.71, "slope_cm-1_per_GPa": 5.4, "kinetic_energy_and_motion": "O 99%; bends SO₄ groups"}, {"frequency_cm-1": 493, "symmetry": "Bg", "allowed_in": "Raman", "gruneisen_parameter": 0.54, "slope_cm-1_per_GPa": 4.2, "kinetic_energy_and_motion": "O 100%; bends SO₄ groups"}, {"frequency_cm-1": 591, "symmetry": "Bu", "allowed_in": "infrared", "gruneisen_parameter": 0.11, "slope_cm-1_per_GPa": 1.0, "kinetic_energy_and_motion": "O 74%, S 25%; bends SO₄ groups"}, {"frequency_cm-1": 594, "symmetry": "Bg", "allowed_in": "Raman", "gruneisen_parameter": 0.17, "slope_cm-1_per_GPa": 1.5, "kinetic_energy_and_motion": "O 73%, S 27%; bends SO₄ groups"}, {"frequency_cm-1": 595, "symmetry": "Au", "allowed_in": "infrared", "gruneisen_parameter": 0.2, "slope_cm-1_per_GPa": 1.9, "kinetic_energy_and_motion": "O 70%, S 28%; bends SO₄ groups"}, {"frequency_cm-1": 595, "symmetry": "Ag", "allowed_in": "Raman", "gruneisen_parameter": 0.11, "slope_cm-1_per_GPa": 1.0, "kinetic_energy_and_motion": "O 75%, S 25%; bends SO₄ groups"}, {"frequency_cm-1": 665, "symmetry": "Bu", "allowed_in": "infrared", "gruneisen_parameter": 0.23, "slope_cm-1_per_GPa": 2.4, "kinetic_energy_and_motion": "O 75%, S 23%; bends SO₄ groups"}, {"frequency_cm-1": 682, "symmetry": "Ag", "allowed_in": "Raman", "gruneisen_parameter": 0.34, "slope_cm-1_per_GPa": 3.6, "kinetic_energy_and_motion": "O 84%, S 16%; bends SO₄ groups"}, {"frequency_cm-1": 990, "symmetry": "Bu", "allowed_in": "infrared", "gruneisen_parameter": 0.35, "slope_cm-1_per_GPa": 5.4, "kinetic_energy_and_motion": "O 93%; stretches S–O"}, {"frequency_cm-1": 997, "symmetry": "Ag", "allowed_in": "Raman", "gruneisen_parameter": 0.34, "slope_cm-1_per_GPa": 5.3, "kinetic_energy_and_motion": "O 93%; stretches S–O"}, {"frequency_cm-1": 1018, "symmetry": "Bg", "allowed_in": "Raman", "gruneisen_parameter": 0.41, "slope_cm-1_per_GPa": 6.5, "kinetic_energy_and_motion": "O 57%, S 43%; stretches S–O antisymmetrically"}, {"frequency_cm-1": 1025, "symmetry": "Au", "allowed_in": "infrared", "gruneisen_parameter": 0.39, "slope_cm-1_per_GPa": 6.2, "kinetic_energy_and_motion": "O 55%, S 45%; stretches S–O antisymmetrically"}, {"frequency_cm-1": 1101, "symmetry": "Bu", "allowed_in": "infrared", "gruneisen_parameter": 0.16, "slope_cm-1_per_GPa": 2.6, "kinetic_energy_and_motion": "O 62%, S 38%; stretches S–O antisymmetrically"}, {"frequency_cm-1": 1118, "symmetry": "Ag", "allowed_in": "Raman", "gruneisen_parameter": 0.13, "slope_cm-1_per_GPa": 2.3, "kinetic_energy_and_motion": "O 63%, S 37%; stretches S–O antisymmetrically"}, {"frequency_cm-1": 1192, "symmetry": "Bu", "allowed_in": "infrared", "gruneisen_parameter": 0.2, "slope_cm-1_per_GPa": 3.8, "kinetic_energy_and_motion": "O 60%, S 40%; stretches S–O antisymmetrically"}, {"frequency_cm-1": 1256, "symmetry": "Ag", "allowed_in": "Raman", "gruneisen_parameter": 0.22, "slope_cm-1_per_GPa": 4.3, "kinetic_energy_and_motion": "O 56%, S 44%; stretches S–O antisymmetrically"}], "bulk_modulus_GPa": 64, "percent_change_of_axes_for_1_percent_of_volume": {"a": 0.52, "b": 0.11, "c": 0.36}}, "ground_state": {"method": "r²SCAN+U", "program": "dft", "energy_above_hull_meV_per_atom": 15, "magnetic_order": "antiferromagnetic"}, "notes_on_the_results": {"notes": ["The lowest frequency is too near zero to tell whether the crystal would distort, since for such a vibration a real one under 60 cm⁻¹ can't be told from an imaginary one.", "Its harmonic spectrum, by frozen waves, has a mode of 64i cm⁻¹ at q = (0, 0, 1/2), so the crystal may distort at 0 K, and all of this is for the undistorted structure."]}, "run_times": {"this_property": ["r²SCAN+U relaxation in a fixed cell, 9 runs (24 atoms, 144 k-points, spin-polarised): from 47 s (4 steps) to 1.8 min (5 steps) on 16 vCPUs (AMD EPYC), summing to 10 min.", "r²SCAN+U finite-difference Γ-point phonons with their ground state, 3 runs (24 atoms, 32 k-points, spin-polarised): 6.5 to 9.6 min each on 16 vCPUs (Intel Xeon), summing to 23 min.", "Together these used 9.0 vCPU-hours."]}}